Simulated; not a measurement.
{"material": "amorphous SiO₂/largely crystalline HfO₂ with an oxide layer of 50% La and 50% U", "family": "dipole layers between amorphous silica and largely crystalline hafnia", "design": {"dopant": "U", "codopant": "La", "share": 50}, "added_cations_1e14_per_cm2": {"La": 3.63, "U": 3.63}, "method": "Learned potentials made this structure. NEP89 quenched the two films, and PET-MAD relaxed them, and then, with every mass set to 25 u, melted the middle of the stack at 5000 K, held it at 3200 K for 4.5 ps, cooled it to 1400 K in 9 ps and then to 100 K, and relaxed it. r²SCAN at 500 eV (PAW, Γ point, dipole correction) then relaxed it for up to 12 steps, towards 0.12 eV/Å. Atoms tagged 0 stayed where the potentials put them, and those tagged 2 moved as one body. The undoped stacks' and crystalline oxides' values were calculated beforehand in the DFT code, with the same PAW files. A threshold shift is the vacuum step of a blank, which is the same stack with a layer of HfO₂, less this stack's.", "check_against_measurements": "This method missed its check: for six elements, differences between mean shifts were 0.32 V off, where 0.25 was allowed and predicting no change gives 0.44. That supports a large change's direction, and not its size. The other quantities are unchecked. No measured shift was compared for U.", "limits": "There is no silicon channel, gate metal or fixed charge, and the layer was put at the interface by hand. The potentials have no explicit long-range electrostatics. PET-MAD's energies favour large dipoles more than r²SCAN's do, so it probably exaggerates differences between layers. The slab's free faces can set its gap. The melt's height is fixed by an assumed volume for each oxide, which the added thickness mostly repeats.", "note": "This is one small glass. Its step scatters from glass to glass by 0.6 to 1.2 V, depending on the layer, so only the mean of many is a prediction. A state's shares are as the DFT code divides it among the atoms, and another division would give other shares.", "zero_of_the_shifts": "The blank only adds HfO₂ to HfO₂, which should shift nothing, yet its vacuum step lies 0.26 ± 0.05 V from that of the stack with no layer, for an unknown cause. So the zero of these shifts is unsure by about that much, and those from the blank were mostly more negative than the measured ones.", "threshold_shift_of_all_cells_V": {"mean": -0.339, "standard_error": 0.064, "cells": 125, "mean_from_the_stack_with_no_layer": -0.081}, "r2SCAN": {"vacuum_step_hafnia_less_silica_eV": -1.336, "slab_gap_eV": 1.841, "highest_filled_state_shares": {"O": 0.84, "Si": 0.0, "Hf": 0.02, "U": 0.13, "La": 0.01}, "lowest_empty_state_shares": {"O": 0.17, "Si": 0.0, "Hf": 0.01, "U": 0.82, "La": 0.0}, "threshold_shift_V": -0.214, "largest_force_left_eV_per_angstrom": 0.043, "dopants": {"La": {"effective_coordination_number": 4.88, "oxygen_bond_angstrom": 2.402, "share_of_its_oxygens_on_Si": 0.63, "share_of_its_oxygens_on_Hf": 0.37}, "U": {"effective_coordination_number": 4.13, "oxygen_bond_angstrom": 2.0, "share_of_its_oxygens_on_Si": 0.1, "share_of_its_oxygens_on_Hf": 0.7}}, "Si_O_Si_bridges": 42, "oxygens_on_one_Si": 12, "O_O_bonds": 0}, "structure_from_the_learned_potentials": {"cell_angstrom": [10.5, 10.5, 30.0], "elements": "O O Si O O O O O O O Si O O O Si Si O O Si Si O O Si Si O O Si O Si Si O Si Si Si Si Si O Si Si O Si O Si O O O O O Si O O O O O O Si O O O O O O O Si O O Si O O O O O Hf O O Hf O O O O O Hf Hf Hf O Hf O O O O Hf O O O Hf O O Hf Hf O O O O O O O Hf O O O Hf Hf Hf O O O O O O O O Hf O O O Hf Hf Hf O Hf O Hf O O Hf O O O O Hf Hf Hf O O U O La U O O O O O La La O O La O O O O U O O O O U O O", "tags": "01011101001011010000100101111100011100000000010100001111011111011111100021121221221111222221221111221121121221112112212122112112122221121122122111111111111111111111111111", "positions_angstrom": [[8.918, 8.432, 8.315], [2.089, 1.659, 14.282], [9.775, 1.052, 7.081], [7.631, 10.17, 10.015], [6.099, 5.024, 11.884], [4.786, 0.699, 10.75], [4.837, 8.443, 7.913], [8.858, 4.153, 11.524], [6.283, 1.078, 8.528], [0.777, 1.049, 6.494], [4.314, 8.576, 14.289], [5.702, 6.305, 5.484], [1.215, 8.359, 12.031], [5.229, 6.711, 9.963], [7.134, 6.383, 6.356], [0.36, 6.227, 14.602], [3.78, 4.45, 5.229], [2.109, 9.531, 5.369], [1.842, 8.138, 6.21], [5.511, 2.351, 7.883], [2.366, 6.158, 11.418], [2.535, 3.349, 7.183], [4.111, 5.93, 5.88], [8.961, 5.057, 10.137], [6.579, 3.515, 7.66], [1.791, 6.758, 13.965], [3.129, 0.564, 10.472], [3.753, 8.037, 12.853], [2.317, 7.327, 12.542], [9.127, 9.929, 9.335], [4.159, 5.885, 7.504], [8.142, 3.76, 7.382], [2.794, 3.078, 8.752], [0.669, 9.861, 11.822], [1.396, 5.034, 10.776], [9.996, 4.147, 12.729], [8.94, 2.442, 6.782], [2.239, 0.499, 6.067], [9.228, 8.556, 6.724], [8.087, 7.658, 5.955], [5.133, 6.892, 8.347], [8.111, 5.044, 6.357], [3.501, 2.99, 5.918], [4.367, 2.756, 8.952], [4.866, 2.257, 6.408], [2.009, 0.31, 11.644], [2.849, 6.98, 5.561], [6.77, 7.618, 12.094], [3.508, 9.333, 8.242], [3.264, 0.193, 7.348], [6.653, 6.576, 7.899], [2.259, 8.384, 7.779], [7.866, 6.202, 10.277], [0.938, 4.01, 11.976], [9.449, 3.008, 13.703], [3.333, 1.051, 15.07], [0.204, 7.961, 6.267], [2.215, 4.31, 9.596], [6.972, 1.944, 11.1], [4.041, 7.462, 15.45], [4.881, 1.508, 14.79], [1.916, 6.578, 17.342], [8.663, 4.085, 8.893], [6.388, 0.807, 10.148], [3.208, 9.604, 9.768], [0.001, 5.612, 10.14], [6.432, 6.4, 11.083], [2.348, 1.7, 9.566], [10.235, 10.245, 13.09], [9.102, 10.183, 6.472], [2.8, 1.732, 5.136], [9.939, 0.973, 8.701], [10.323, 7.96, 24.437], [3.83, 2.623, 18.997], [0.911, 4.989, 15.456], [6.822, 2.712, 24.44], [1.504, 7.804, 21.006], [1.576, 4.005, 24.812], [3.323, 1.237, 23.05], [10.328, 5.111, 19.253], [10.321, 9.211, 22.854], [3.323, 2.711, 24.438], [8.491, 6.361, 19.411], [10.29, 9.084, 20.648], [3.246, 7.788, 19.175], [6.864, 3.712, 20.733], [8.573, 1.566, 24.864], [3.323, 6.488, 23.052], [6.824, 6.487, 23.052], [8.571, 9.255, 24.812], [8.573, 5.375, 23.339], [8.648, 10.388, 21.17], [10.324, 6.489, 23.048], [1.572, 1.564, 24.862], [9.689, 8.524, 17.121], [6.81, 10.336, 19.301], [5.872, 9.017, 14.456], [2.073, 1.9, 18.396], [3.323, 7.961, 24.439], [5.072, 1.565, 24.863], [9.574, 9.869, 18.794], [0.014, 7.66, 18.923], [10.322, 1.238, 23.051], [5.429, 8.908, 17.255], [5.013, 10.39, 21.187], [5.073, 6.815, 24.864], [5.039, 6.426, 19.565], [6.822, 9.21, 22.855], [10.322, 3.962, 22.857], [7.975, 9.11, 16.102], [6.813, 8.954, 20.728], [5.184, 1.155, 19.546], [6.824, 7.96, 24.439], [5.483, 0.962, 17.347], [1.462, 10.296, 21.176], [5.069, 4.005, 24.812], [8.569, 4.007, 24.814], [6.722, 7.59, 19.162], [6.823, 1.238, 23.052], [1.776, 2.593, 20.517], [8.575, 6.814, 24.864], [5.073, 0.124, 23.339], [8.444, 6.865, 17.466], [10.438, 2.089, 18.907], [3.322, 3.961, 22.854], [3.485, 3.752, 20.728], [8.533, 1.076, 19.173], [1.572, 0.125, 23.336], [5.101, 5.117, 21.2], [5.072, 5.375, 23.339], [5.072, 9.255, 24.812], [8.571, 0.126, 23.339], [6.822, 3.96, 22.856], [8.265, 1.217, 17.058], [3.21, 9.158, 20.737], [1.571, 9.255, 24.81], [0.648, 9.714, 16.456], [8.62, 5.01, 21.18], [3.323, 9.209, 22.854], [10.323, 2.711, 24.44], [1.586, 6.44, 19.564], [1.572, 5.375, 23.339], [1.572, 6.815, 24.864], [8.612, 7.804, 20.843], [10.422, 3.572, 20.627], [3.278, 0.032, 19.131], [2.843, 9.045, 17.128], [2.895, 5.22, 16.406], [10.184, 9.661, 10.521], [1.547, 5.05, 21.196], [4.945, 6.122, 17.47], [5.012, 7.902, 20.982], [5.142, 2.573, 21.091], [10.498, 1.183, 14.91], [8.123, 8.422, 13.609], [2.803, 1.017, 16.656], [9.897, 5.658, 13.382], [6.862, 3.215, 12.822], [7.041, 6.466, 15.122], [3.965, 4.192, 15.398], [1.966, 3.584, 17.428], [7.675, 0.784, 14.371], [6.63, 0.606, 15.933], [10.031, 7.456, 15.238], [6.85, 2.355, 19.222], [3.292, 5.223, 19.34], [8.71, 2.51, 20.821], [6.341, 7.439, 16.534], [3.405, 9.872, 14.787], [6.83, 5.129, 19.325]]}, "structure_after_r2SCAN": {"cell_angstrom": [10.5, 10.5, 30.0], "elements": "O O Si O O O O O O O Si O O O Si Si O O Si Si O O Si Si O O Si O Si Si O Si Si Si Si Si O Si Si O Si O Si O O O O O Si O O O O O O Si O O O O O O O Si O O Si O O O O O Hf O O Hf O O O O O Hf Hf Hf O Hf O O O O Hf O O O Hf O O Hf Hf O O O O O O O Hf O O O Hf Hf Hf O O O O O O O O Hf O O O Hf Hf Hf O Hf O Hf O O Hf O O O O Hf Hf Hf O O U O La U O O O O O La La O O La O O O O U O O O O U O O", "tags": "01011101001011010000100101111100011100000000010100001111011111011111100021121221221111222221221111221121121221112112212122112112122221121122122111111111111111111111111111", "positions_angstrom": [[8.918, 8.432, 8.315], [2.182, 1.831, 14.049], [9.775, 1.052, 7.081], [7.657, 10.182, 10.022], [6.111, 5.114, 11.905], [4.796, 0.688, 10.731], [4.837, 8.443, 7.913], [8.853, 4.209, 11.494], [6.283, 1.078, 8.528], [0.777, 1.049, 6.494], [4.413, 8.73, 14.055], [5.702, 6.305, 5.484], [1.183, 8.377, 12.103], [5.209, 6.709, 9.954], [7.134, 6.383, 6.356], [0.416, 6.332, 14.469], [3.78, 4.45, 5.229], [2.109, 9.531, 5.369], [1.842, 8.138, 6.21], [5.511, 2.351, 7.883], [2.369, 6.234, 11.304], [2.535, 3.349, 7.183], [4.111, 5.93, 5.88], [8.955, 5.092, 10.102], [6.579, 3.515, 7.66], [1.936, 6.72, 13.89], [3.146, 0.565, 10.452], [3.801, 8.122, 12.671], [2.374, 7.37, 12.452], [9.139, 9.933, 9.317], [4.159, 5.885, 7.504], [8.142, 3.76, 7.382], [2.794, 3.078, 8.752], [0.687, 9.879, 11.776], [1.39, 5.085, 10.716], [9.995, 4.26, 12.674], [8.94, 2.442, 6.782], [2.239, 0.499, 6.067], [9.228, 8.556, 6.724], [8.087, 7.658, 5.955], [5.133, 6.892, 8.347], [8.111, 5.044, 6.357], [3.501, 2.99, 5.918], [4.367, 2.756, 8.952], [4.866, 2.257, 6.408], [2.031, 0.302, 11.623], [2.849, 6.98, 5.561], [6.788, 7.726, 11.966], [3.508, 9.333, 8.242], [3.264, 0.193, 7.348], [6.653, 6.576, 7.899], [2.259, 8.384, 7.779], [7.857, 6.231, 10.225], [0.942, 4.088, 11.94], [9.466, 3.166, 13.701], [3.434, 1.223, 14.814], [0.204, 7.961, 6.267], [2.208, 4.321, 9.568], [6.972, 1.955, 11.081], [4.159, 7.645, 15.25], [4.992, 1.675, 14.544], [2.009, 6.781, 17.084], [8.663, 4.085, 8.893], [6.399, 0.809, 10.143], [3.202, 9.599, 9.764], [-0.007, 5.654, 10.08], [6.438, 6.446, 11.048], [2.349, 1.7, 9.561], [10.221, 10.333, 12.992], [9.102, 10.183, 6.472], [2.8, 1.732, 5.136], [9.939, 0.973, 8.701], [10.413, 8.066, 24.168], [3.931, 2.777, 18.752], [0.872, 5.101, 15.382], [6.912, 2.818, 24.171], [1.603, 7.917, 20.745], [1.665, 4.111, 24.543], [3.412, 1.343, 22.781], [10.41, 5.253, 18.969], [10.411, 9.317, 22.585], [3.412, 2.817, 24.169], [8.575, 6.498, 19.136], [10.383, 9.21, 20.393], [3.35, 7.941, 18.917], [6.935, 3.855, 20.48], [8.663, 1.672, 24.595], [3.412, 6.594, 22.783], [6.914, 6.593, 22.783], [8.661, 9.361, 24.543], [8.663, 5.481, 23.07], [8.73, 10.512, 20.903], [10.413, 6.595, 22.779], [1.661, 1.67, 24.593], [9.804, 8.667, 16.886], [6.903, 10.479, 19.03], [5.972, 9.17, 14.21], [2.195, 2.055, 18.133], [3.413, 8.067, 24.17], [5.162, 1.671, 24.594], [9.704, 10.042, 18.556], [0.084, 7.797, 18.685], [10.412, 1.344, 22.782], [5.546, 9.199, 16.936], [5.112, 10.501, 20.914], [5.163, 6.921, 24.595], [5.117, 6.558, 19.296], [6.912, 9.316, 22.586], [10.412, 4.068, 22.588], [8.074, 9.225, 15.874], [6.887, 9.084, 20.453], [5.277, 1.302, 19.297], [6.914, 8.066, 24.17], [5.565, 1.249, 17.127], [1.546, 10.418, 20.898], [5.158, 4.112, 24.544], [8.659, 4.113, 24.545], [6.774, 7.757, 18.833], [6.913, 1.344, 22.783], [1.862, 2.718, 20.247], [8.665, 6.92, 24.595], [5.162, 0.23, 23.07], [8.533, 7.0, 17.201], [10.497, 2.331, 18.657], [3.412, 4.067, 22.585], [3.571, 3.884, 20.464], [8.611, 1.207, 18.944], [1.661, 0.231, 23.068], [5.188, 5.231, 20.926], [5.162, 5.481, 23.071], [5.162, 9.361, 24.543], [8.661, 0.232, 23.07], [6.912, 4.066, 22.587], [8.322, 1.341, 16.844], [3.307, 9.293, 20.47], [1.66, 9.361, 24.541], [0.747, 9.892, 16.259], [8.731, 5.126, 20.894], [3.413, 9.315, 22.586], [10.413, 2.817, 24.171], [1.674, 6.586, 19.286], [1.662, 5.481, 23.071], [1.661, 6.921, 24.595], [8.671, 7.93, 20.559], [10.503, 3.713, 20.35], [3.381, 0.191, 18.879], [2.967, 9.219, 16.873], [2.953, 5.405, 16.126], [10.216, 9.622, 10.48], [1.612, 5.165, 20.907], [5.05, 6.259, 17.198], [5.113, 8.009, 20.728], [5.224, 2.696, 20.849], [10.581, 1.334, 14.755], [8.237, 8.563, 13.356], [2.927, 1.173, 16.404], [9.944, 5.808, 13.25], [6.829, 3.249, 12.807], [7.103, 6.639, 14.875], [3.954, 4.364, 15.077], [2.118, 3.733, 17.17], [7.734, 0.899, 14.201], [6.684, 0.672, 15.759], [10.18, 7.63, 15.057], [6.953, 2.507, 18.996], [3.373, 5.372, 19.076], [8.818, 2.635, 20.592], [6.448, 7.611, 16.31], [3.519, 10.044, 14.527], [6.915, 5.287, 19.081]]}, "run_times": ["melt and quench of 2 cells with the learned potential PET-MAD, 64 runs (170 atoms): 2,102 to 7,234 s each on 4 vCPUs (AMD EPYC, Intel Xeon).", "r²SCAN relaxation, 128 runs (170 atoms): 391 to 4,549 s each on 16 vCPUs (AMD EPYC, Intel Xeon).", "HSE06 single point, 4 runs (170 atoms): 601 to 2,364 s each on 16 vCPUs (AMD EPYC, Intel Xeon)."]}